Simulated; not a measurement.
{"formula": "Ba2Si5N8", "space_group": "Pmn2_1", "property": "point defect", "of": {"defect": "interstitial N"}, "method": {"name": "r²SCAN supercell at one k-point, searched from several starting structures in PBEsol, corrected for its size, and set against HSE06's band edges", "program": "VASP 6.6.1, with our DFT code for the band edges and the permittivity, and pydefect 0.10.1 for the correction"}, "notes": ["Charges from +1 to −3 were calculated, in a supercell of 120 atoms whose images lie 11.7 Å apart. There, at one mean-value k-point, away from Γ, VASP relaxed 18 defect structures with PBEsol, and then, with r²SCAN, the best at each charge that the defect held. A relaxation stops, often at its first step in the second functional, once it is predicted to gain under 4 meV more in the first or 8 meV in the second, and that gain is counted. One that runs out of steps may have up to 50 meV left. The size correction (after Kumagai and Oba) uses a static permittivity of 10.2 to 12.2 by axis.", "N₂ is taken as no richer than at 1000 K and 1 bar, and all else is at 0 K.", "The remaining notes are on the crystal's structure and ground state.", "The gap in r²SCAN is typically 20 to 30% too narrow, by our tests."], "caution": "Some of these results are doubtful; see the notes after them.", "values": {"host_band_gap_eV": 4.13, "stable_charges": null, "transition_levels": [{"charges": "+1/0", "above_valence_band_eV": 1.03, "below_conduction_band_eV": 3.1}, {"charges": "0/-1", "above_valence_band_eV": 2.17, "below_conduction_band_eV": 1.95}, {"charges": "-1/-3", "above_valence_band_eV": 3.42, "below_conduction_band_eV": 0.7}], "formation_energy_with_fermi_level_at_valence_band_top_eV": {"+1": 3.18, "0": 4.21, "-1": 6.38, "-2": 10.18, "-3": 13.23}, "formation_energy_with_fermi_level_in_mid_gap_eV": 4.21, "growth_for_these_energies": {"favours_the_defect": "most", "chemical_potentials_from_elements_at_0_K_eV": {"N": -1.03}, "in_equilibrium_with": ["N₂ gas at 1000 K and 1 bar"]}, "opposite_growth": {"chemical_potentials_from_elements_at_0_K_eV": {"N": -2.21}, "in_equilibrium_with": ["solid BaSi₂ from the Materials Project", "solid BaSi₆N₈ from the Materials Project"], "adds_to_formation_energy_eV": 1.18}, "unpaired_electrons": {"+1": 0, "0": 1, "-1": 0, "-3": 0}, "capture_of_a_carrier": {"charge_before": -1, "captures": "hole", "zero_phonon_line_eV": 2.17, "relaxation_energy_eV": 0.82, "mean_phonon_energy_meV": 95, "huang_rhys_factor": 8.6, "classical_barrier_to_nonradiative_capture_eV": 0.55, "emission_peak_if_radiative_eV": 1.35, "emission_width_at_300_K_eV": 0.68}}, "structure": {"cell": {"a": 5.784, "b": 6.968, "c": 9.387}, "sites": [["Ba", "2a", 0, 0.1201, 0], ["Ba", "2a", 0, 0.1442, 0.3676], ["Si", "2a", 0, 0.5804, 0.9072], ["Si", "2a", 0, 0.6001, 0.4712], ["Si", "2a", 0, 0.9475, 0.6903], ["Si", "4b", 0.2493, 0.6639, 0.1887], ["N", "2a", 0, 0.4235, 0.6031], ["N", "2a", 0, 0.5818, 0.0973], ["N", "2a", 0, 0.8014, 0.8386], ["N", "2a", 0, 0.8242, 0.5327], ["N", "4b", 0.2383, 0.0947, 0.6982], ["N", "4b", 0.2469, 0.554, 0.3611]], "relaxed_in": "r²SCAN", "starting_structure": "a calculated one from the Materials Project"}, "ground_state": {"method": "r²SCAN", "program": "our DFT code", "energy_above_hull_meV_per_atom": 0, "magnetic_order": "none"}, "notes_on_the_results": {"notes": ["Aligned by the mean electrostatic potential, HSE06's valence-band top lies 0.63 eV below r²SCAN's, and its conduction-band bottom 0.23 eV above r²SCAN's, whose gap is 3.27 eV with the supercell's settings. Unless it is said below, a deep level stays put while those edges move, so its depth changes by that edge's shift.", "The level (−1/−3) takes more than one electron at once (negative U), and there the charge −2 lies 0.37 eV higher.", "At a charge of −3, it has 2 Si at 1.68 to 1.87 Å and 1 Ba at 2.55 Å, and one Si atom has moved 0.8 Å towards it. At a charge of −1, it has 1 N at 1.45 Å and 1 Si at 1.65 Å. At a charge of 0, with one unpaired electron and 80% of the atoms' spin on two N, it has 1 N at 1.35 Å. At a charge of +1, it has 1 N at 1.28 Å.", "From its element at 0 K, whatever else that would form, it costs 1.03 eV less.", "At a charge of −1 the defect can capture a hole from the valence-band top, which frees 2.17 eV. The atoms then move, by 1.8 amu^½ Å in mass-weighted distance, and give 0.82 eV to phonons, so the emission peaks at 1.35 eV. Of that relaxation, 0.22 eV is the correction for the cell's size, mostly for the ions' polarisation beyond it. The motion and its forces are only those within the cell. By the forces that set off that motion, the phonons' mean energy is 95 meV, and so the Huang–Rhys factor is 8.6. That makes the band 0.66 eV wide at half its height in the cold, and 0.68 eV at 300 K. The two states' parabolas cross 0.55 eV up, which is the classical barrier to capture without light. Any error in HSE06's gap passes into these energies. Stiff modes rule the phonons' mean energy, so the Huang–Rhys factor is a lower bound. The hole is taken from its band's edge, though by this method it first traps itself in this crystal, by 0.42 eV, which would lower the zero-phonon line by as much. In our tests in GaN, this method's emission peaks were 0.15 to 0.9 eV too low.", "A separate search, for the crystal's doping limits, found this defect lower, with a formation energy at the valence-band top of 2.11 eV at a charge of +2. So which charges are stable isn't settled, nor is any level or energy that this undercuts.", "These numbers aren't settled, and are only for information. The charges that came out stable are +1, 0, −1 and −3.", "Each charge's spin was chosen at a k-point that splits degenerate levels, and in PBEsol unless another came close there, so a higher one may be the true one. Only its likeliest places were calculated, so a lower one may have been missed. Only the nearest neighbours are listed, so longer bonds may be left out. HSE06 often makes so wide a gap too narrow, by a few tenths of an eV or, in the widest, by over 2 eV, so levels may lie further from one edge or both than is given, and one just inside the true gap may be missed. The edges' error also passes into the formation energies of charged states, and of those with a shallow or localised carrier."], "on_the_method": {"known_error": "This sort of defect wasn't checked systematically, but donors' levels deeper than 0.1 eV were 0.4 eV from measured ones on average, and anion vacancies' 0.6 eV; formation energies were 0.5 eV off for Schottky and Frenkel pairs, nearly all in halides, and a like calculation of neutral oxygen vacancies was 0.8 eV off."}}, "run_times": {"this_property": ["Our DFT code, r²SCAN single point (30 atoms, 24 k-points): 14 s on 4 vCPUs (AMD EPYC).", "Our DFT code, HSE06 single point with band energies (30 atoms, 18 k-points, bands at 2 k-points): 1.9 min on 16 vCPUs (AMD EPYC).", "Our DFT code, r²SCAN single point with band energies (30 atoms, 75 k-points, bands at 4 k-points): 9 s on 16 vCPUs (AMD EPYC).", "Our DFT code, r²SCAN DFPT Γ-point phonons, permittivity and Born charges with their ground state (30 atoms, 24 k-points, further k-points of its own for the field's response): 82 s on 16 vCPUs (AMD EPYC).", "pydefect, finite-size charge corrections, 21 runs: 2 to 4 s each on 4 vCPUs (AMD EPYC), summing to 52 s.", "Its runs, timed or not, include those on the perfect crystal, and any on an element, but not those behind its hull of competing phases."]}}